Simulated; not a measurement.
{"formula": "Mn2TiO6", "space_group": "C2/m", "property": "magnetic ordering temperature, exchange couplings and magnons", "method": {"name": "r²SCAN+U+rVV10 (U = 1.7 eV on Mn and 1.4 eV on Ti) fit to collinear orders' energies, with a classical Monte Carlo", "program": "The DFT code and UppASD 6.0.2", "known_error": "On oxides and fluorides with a U it was mostly too low, and came within a quarter of the measured ordering temperature for 7 of 9 in our first test but only 1 of 11 in a second, where it gave 0.1 to 2 times the measured one, and it was far too high for a ferromagnetic iodide."}, "notes": ["The couplings are from the energies of collinear orders, with the relaxed crystal held. 34 runs were made, in cells of up to 27 atoms. The k-meshes have 96 to 288 points.", "The magnons are from linear spin-wave theory without anisotropy.", "The Curie–Weiss temperature is much rougher than an ordering temperature, and can have the wrong sign where couplings compete.", "A coupling's neighbours are the number of such pairs that an atom of its first site has, on average.", "With the same couplings, quantum spins S would have mean-field and Curie–Weiss temperatures (S + 1)/S times as large as these classical ones.", "With a U the couplings and magnons may still be too strong. Classical spins order too low, which can hide that in the temperature.", "The remaining notes are on the crystal's structure and ground state.", "In our tests on oxides, the gap in r²SCAN with a U missed measured ones by 0.5 eV on average, and was about as often too wide as too narrow.", "r²SCAN+U+rVV10 can choose the wrong magnetic order, or give one to a crystal that really has none."], "caution": "Some of these results are doubtful; see the notes after them.", "structure": {"cell": {"a": 12.146, "b": 2.91, "c": 5.54, "beta": 99.06}, "sites": [["Mn", "4i", 0.3321, 0, 0.6638], ["Ti", "2a", 0, 0, 0], ["O", "4i", 0.1629, 0, 0.1111], ["O", "4i", 0.1751, 0, 0.5639], ["O", "4i", 0.4897, 0, 0.7636]], "relaxed_in": "r²SCAN+U+rVV10 (U = 1.7 eV on Mn and 1.4 eV on Ti)", "starting_structure": "a calculated one from the Alexandria database"}, "values": {"neel_temperature_K": 48, "mean_field_temperature_K": 134, "curie_weiss_temperature_K": 119, "model_keeps_the_order": true, "magnon_bandwidth_meV": 37, "fastest_magnon_speed_km_per_s": 1.6, "slowest_magnon_speed_km_per_s": 0.31, "mean_spins_with_what_they_induce_μB": {"Mn": 3.0}, "chief_couplings": [{"pair": "Mn–Mn", "distance_Å": 2.87, "neighbours": 2, "spins": "parallel", "J_meV": 8.4}, {"pair": "Mn–Mn", "distance_Å": 2.91, "neighbours": 2, "spins": "parallel", "J_meV": 8.7}, {"pair": "Mn–Mn", "distance_Å": 5.02, "neighbours": 2, "spins": "parallel", "J_meV": 0.6}, {"pair": "Mn–Mn", "distance_Å": 5.07, "neighbours": 1, "spins": "opposed", "J_meV": -0.33}, {"pair": "Mn–Mn", "distance_Å": 5.54, "neighbours": 2, "spins": "opposed", "J_meV": -0.19}, {"pair": "Mn–Mn", "distance_Å": 5.54, "neighbours": 2, "spins": "parallel", "J_meV": -0.16}, {"pair": "Mn–Mn", "distance_Å": 5.82, "neighbours": 2, "spins": "parallel", "J_meV": -1.5}, {"pair": "Mn–Mn", "distance_Å": 5.85, "neighbours": 2, "spins": "opposed", "J_meV": -0.7}, {"pair": "Mn–Mn", "distance_Å": 6.26, "neighbours": 2, "spins": "parallel", "J_meV": 0.08}, {"pair": "Mn–Mn", "distance_Å": 6.26, "neighbours": 4, "spins": "parallel", "J_meV": 0.07}, {"pair": "Mn–Mn", "distance_Å": 7.48, "neighbours": 4, "spins": "opposed", "J_meV": 0.06}]}, "ground_state": {"method": "r²SCAN+U+rVV10", "program": "dft", "energy_above_hull_meV_per_atom": 128, "magnetic_order": "antiferromagnetic"}, "notes_on_the_results": {"notes": ["They are fitted to E = −Σ J e·e over pairs of unit vectors, so a positive J favours parallel spins. There are 16 couplings, out to 7.5 Å, which take in those of longer bonds. Of the couplings, 5 are too small to tell from none, and taken as none. The fit misses the energies by 0.09 meV per spin, where those energies span 28 meV per spin.", "All of one atom's couplings add up to: Mn +34.5 meV. In such a sum each counts as positive where it favours this order. In the model, parallel spins lie 1.9 meV per spin above this order, with the structure held.", "In the model this order is stable against every small turn, so no spiral, canting or other order lies lower.", "In one direction its order has next to no stiffness, since its layers or chains are hardly coupled or since couplings cancel, and a lone layer or chain of such spins never quite orders. So the Monte Carlo's figure is only an estimate: the temperature at which the order spreads across the finite sample that was simulated, or across one of its layers. Whether and where the real crystal orders would depend on its anisotropy and on quantum fluctuations, which are left out.", "The remaining notes are on the crystal's structure and ground state.", "Another structure of this formula, one from OQMD in space group P-31m, lies 103 meV per atom below the crystal."]}, "run_times": {"this_property": ["r²SCAN+U+rVV10 single point, 34 runs (spin-polarised): from 44 s to 8.0 min (both of those: 18 atoms, 144 k-points) on 4 vCPUs (Intel Xeon), summing to 98 min.", "UppASD, classical Heisenberg Monte Carlo temperature scan with the model's ground state and spin waves (4 spins and 50 couplings per cell, supercells of some thousands of spins): 42 s on 16 vCPUs (AMD EPYC).", "Together these used 6.7 vCPU-hours."]}}